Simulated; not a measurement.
{"formula": "Sc3InSn2", "space_group": "C2/c", "property": "relaxed structure and formation energy", "method": {"name": "r²SCAN", "program": "dft", "known_error": "On alloys and other crystals with few anions or none in our tests, it missed measured formation enthalpies by 0.05 eV per atom and volumes by 1.5% on average. Its competing phases and elements may have used any of our builds. Put on one zero, their energies agreed within 0.13 meV per atom in nine of ten, but about one magnetic run in fifty ended in another state."}, "notes": ["A learned potential took the relaxation's first steps, and DFT finished it. No distortion of lower symmetry was looked for, except any that an order of spins or orbitals brings, so the crystal may be unstable against one.", "The values with spin–orbit coupling rest on a further run, with no atom moved. All the others leave it out.", "The hull is built from a list of measured and predicted phases of these elements, in the same method. Most of those were relaxed by a learned potential and then loosely by DFT, which in a few left the potential's cell as it was.", "In our tests the cohesive energies of 22 transition metals missed by 0.4 eV per atom on average, and a compound carries its elements' errors in proportion.", "The states at the Fermi level are averaged over about 0.1 eV.", "A label such as Sc1 counts that element's sites, in the structure's order.", "The formation energy is relative to hcp Sc (ferromagnetic in r²SCAN, unlike the real metal; the moments lower that metal by about 40 meV per Sc atom), tetragonal In and grey Sn.", "Our list of phases has no other structure of this formula, so none was compared.", "r²SCAN puts grey tin, the reference for Sn, about 0.1 eV per atom too far below white tin, the metal (against the real difference in Mehl et al., arXiv:2010.07168). So a metal's formation energy can be about 0.1 eV too high for each Sn atom, as our fit to measured intermetallics also finds, with a wide scatter. That changes its energy above the hull only where elemental Sn is a competing phase."], "values": {"formation_energy_eV_per_atom": -0.559, "energy_above_hull_meV_per_atom": 107, "cohesive_energy_eV_per_atom": 4.06, "band_gap_eV": 0.0, "states_at_fermi_level_per_eV_per_atom": 0.76, "unenhanced_sommerfeld_coefficient_mJ_per_K2_per_mol_of_atoms": 1.78, "density_g_per_cm3": 5.91, "volume_Å3_per_atom": 22.83, "magnetic_order": "none", "formation_energy_with_spin_orbit_eV_per_atom": -0.561, "band_gap_with_spin_orbit_eV": 0.0, "states_at_fermi_level_with_spin_orbit_per_eV_per_atom": 0.76, "dimensions_of_bonding": 3, "is_polar": false, "nearest_neighbours_Å": {"Sc–In": 2.96, "Sc–Sn": 2.98}, "neighbours": {"Sc1": "4 In (1 at 2.96, 1 at 3.01 and 2 at 3.40 Å), 4 Sn (2 at 2.98 and 2 at 3.20 Å) and 4 Sc (2 at 3.30 and 2 at 3.36 Å) [cuboctahedron]", "Sc2": "6 Sn at 2.98 to 3.43 Å, 2 In at 3.02 and 3.29 Å and 4 Sc (1 at 3.29, 2 at 3.32 and 1 at 3.36 Å) [anticuboctahedron]", "In": "8 Sc at 2.96 to 3.40 Å, 2 In at 3.27 Å and 2 Sn at 3.29 Å [cuboctahedron]", "Sn": "8 Sc at 2.98 to 3.43 Å, 1 In at 3.29 Å and 3 Sn (2 at 3.31 and 1 at 3.37 Å) [anticuboctahedron]"}, "lowest_mixture_of_other_formulas": [{"formula": "Sc6Sn5", "space_group": "Ibam", "share_of_atoms": 0.655, "formation_energy_eV_per_atom": -0.729, "structure_is_from": "the Materials Project"}, {"formula": "ScIn2", "space_group": "Cmmm", "share_of_atoms": 0.25, "formation_energy_eV_per_atom": -0.467, "structure_is_from": "the Materials Project"}, {"formula": "Sc5Sn3", "space_group": "P6_3/mcm", "share_of_atoms": 0.095, "formation_energy_eV_per_atom": -0.753, "structure_is_from": "the Materials Project"}], "energy_above_that_mixture_meV_per_atom": 107}, "structure": {"cell": {"a": 15.679, "b": 5.975, "c": 5.972, "beta": 101.68}, "sites": [["Sc", "4e", 0, 0.1168, 0.25], ["Sc", "8f", 0.1691, 0.3791, 0.5835], ["In", "4e", 0, 0.6123, 0.25], ["Sn", "8f", 0.1638, 0.1191, 0.0693]], "relaxed_in": "r²SCAN", "before_relaxation": {"source": "a calculated one from the Alexandria database", "space_group": "C2/c", "cell": {"a": 15.714, "b": 5.999, "c": 5.975, "beta": 101.57}, "sites": [["Sc", "4e", 0, 0.1174, 0.25], ["Sc", "8f", 0.1689, 0.3785, 0.5813], ["In", "4e", 0, 0.6132, 0.25], ["Sn", "8f", 0.1641, 0.1193, 0.0688]]}}, "notes_on_the_results": {"notes": ["No lower state came from starting with parallel or opposed spins."]}, "run_times": {"relaxation_and_ground_state": ["The learned potential PET-MAD, first guess at the structure, which DFT may not use (12 atoms): 13 s on 4 vCPUs (AMD EPYC).", "r²SCAN single point, 2 runs (12 atoms): 19 s (120 k-points, light settings) and 53 s (48 k-points, spin-polarised) on 4 vCPUs (Intel Xeon).", "r²SCAN single point, 9 runs: from 7 s to 24 s (both of those: 12 atoms, 120 k-points, spin-polarised, light settings) on 16 vCPUs, summing to 2.2 min.", "r²SCAN relaxation (12 atoms, 189 k-points, 5 steps): 16 s on 16 vCPUs (AMD EPYC).", "r²SCAN single point with band energies (12 atoms, 160 k-points, bands at 246 k-points): 28 s on 16 vCPUs (Intel Xeon).", "r²SCAN single point with density of states (12 atoms, 75 k-points, 600-point k-mesh for the density of states): 11 s on 16 vCPUs (Intel Xeon).", "r²SCAN+SOC single point with density of states (12 atoms, 75 k-points, 600-point k-mesh for the density of states): 64 s on 16 vCPUs (Intel Xeon).", "Together these used 73 vCPU-minutes."]}}